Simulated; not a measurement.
{"formula": "ThRh2", "space_group": "P6_3/mmc", "property": "Bader charges", "method": {"name": "r²SCAN, with Bader's analysis of the density", "program": "our DFT code", "known_error": "In our tests on over 100 crystals, our DFT code's and VASP's mean charges of an element differed by 0.01 e in the median, and by about 0.3 e at most, in perchlorates, where our DFT code's match a calculation with all the electrons."}, "notes": ["Sites are numbered by element in the order of the structure's list, and are given only where an element's atoms differ by 0.05 e or more.", "A Bader charge is not an oxidation state: in a salt it's usually smaller, and in an alloy it also counts how the atoms share the space.", "Our own script averages the atoms' charges, and gives any maximum of the density on a bond between two like atoms of a non-metal or metalloid to those atoms.", "Electrons between the atoms, as in an electride, count as an atom's unless the density has a maximum there.", "The values leave out spin–orbit coupling."], "values": {"mean_charges_e": {"Th": 1.64, "Rh": -0.82}, "charges_of_unlike_sites_e": {"Rh1": -0.75, "Rh2": -0.89}, "mean_basin_volumes_Å3": {"Th": 19.1, "Rh": 18.8}}, "structure": {"cell": {"a": 4.704, "c": 5.926}, "sites": [["Th", "2c", "1/3", "2/3", 0.25], ["Rh", "2a", 0, 0, 0], ["Rh", "2d", "1/3", "2/3", 0.75]], "relaxed_in": "r²SCAN", "starting_structure": "a measured one from the Crystallography Open Database"}, "ground_state": {"method": "r²SCAN", "program": "our DFT code", "energy_above_hull_meV_per_atom": 16, "magnetic_order": "none"}, "run_times": {"this_property": ["Our DFT code, r²SCAN single point with Bader charges (6 atoms, 1,089 k-points): 15 s on 4 vCPUs (AMD EPYC)."]}}